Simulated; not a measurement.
{"material": "amorphous SiO₂/largely crystalline HfO₂ with an oxide layer of 50% Be and 50% Y", "family": "dipole layers between amorphous silica and largely crystalline hafnia", "design": {"dopant": "Be", "codopant": "Y", "share": 50}, "added_cations_1e14_per_cm2": {"Be": 3.63, "Y": 3.63}, "method": "Learned potentials made this structure. NEP89 quenched the two films, and PET-MAD relaxed them, and then, with every mass set to 25 u, melted the middle of the stack at 5000 K, held it at 3200 K for 4.5 ps, cooled it to 1400 K in 9 ps and then to 100 K, and relaxed it. r²SCAN at 500 eV (PAW, Γ point, dipole correction) then relaxed it for up to 12 steps, towards 0.12 eV/Å. Atoms tagged 0 stayed where the potentials put them, and those tagged 2 moved as one body. The undoped stacks' and crystalline oxides' values were calculated beforehand in the DFT code, with the same PAW files. A threshold shift is the vacuum step of a blank, which is the same stack with a layer of HfO₂, less this stack's.", "check_against_measurements": "This method missed its check: for six elements, differences between mean shifts were 0.32 V off, where 0.25 was allowed and predicting no change gives 0.44. That supports a large change's direction, and not its size. The other quantities are unchecked. No measured shift was compared for Be. Measured with Y alone, in other stacks: −0.14 V for 0.1 nm of its oxide, and −0.22 V for 0.7 nm (Zheng et al., IEEE Transactions on Electron Devices, 2022).", "limits": "There is no silicon channel, gate metal or fixed charge, and the layer was put at the interface by hand. The potentials have no explicit long-range electrostatics. PET-MAD's energies favour large dipoles more than r²SCAN's do, so it probably exaggerates differences between layers. The slab's free faces can set its gap. The melt's height is fixed by an assumed volume for each oxide, which the added thickness mostly repeats.", "note": "This is one small glass. Its step scatters from glass to glass by 0.6 to 1.2 V, depending on the layer, so only the mean of many is a prediction. A state's shares are as the DFT code divides it among the atoms, and another division would give other shares.", "zero_of_the_shifts": "The blank only adds HfO₂ to HfO₂, which should shift nothing, yet its vacuum step lies 0.26 ± 0.05 V from that of the stack with no layer, for an unknown cause. So the zero of these shifts is unsure by about that much, and those from the blank were mostly more negative than the measured ones. This layer's mean shift is negative from the blank and positive from the stack with no layer, so the calculation doesn't show which way it moves a threshold.", "threshold_shift_of_all_cells_V": {"mean": -0.148, "standard_error": 0.07, "cells": 128, "mean_from_the_stack_with_no_layer": 0.117}, "r2SCAN": {"vacuum_step_hafnia_less_silica_eV": -1.979, "slab_gap_eV": 3.928, "highest_filled_state_shares": {"O": 0.96, "Si": 0.0, "Hf": 0.04, "Be": 0.0, "Y": 0.0}, "lowest_empty_state_shares": {"O": 0.46, "Si": 0.01, "Hf": 0.47, "Be": 0.01, "Y": 0.06}, "threshold_shift_V": 1.232, "largest_force_left_eV_per_angstrom": 0.081, "dopants": {"Be": {"effective_coordination_number": 2.96, "oxygen_bond_angstrom": 1.563, "share_of_its_oxygens_on_Si": 0.77, "share_of_its_oxygens_on_Hf": 0.38}, "Y": {"effective_coordination_number": 4.12, "oxygen_bond_angstrom": 2.208, "share_of_its_oxygens_on_Si": 0.76, "share_of_its_oxygens_on_Hf": 0.47}}, "Si_O_Si_bridges": 37, "oxygens_on_one_Si": 22, "O_O_bonds": 0}, "structure_from_the_learned_potentials": {"cell_angstrom": [10.5, 10.5, 28.0], "elements": "O Si Si O Si Si O O O O O O O O Si Si O Si O O Si O Si O O O O O O O O O Si Si Si Si O Si O O O O O O O O O Si Si Si O O Si O Si Si Si O O Si O Si O O O O O O O O Si O O O O Hf O Hf Hf O O Hf O O Hf O O O O O O O O O Hf O O O O Hf Hf O Hf Hf Hf O O Hf O Hf O O Hf Hf Hf O Hf O Hf Hf O Hf O O O O O O O O O O O O Hf O O Hf O O Hf Hf O O O Be O Y O Y Be O O Be O O O Y Y O O Be", "tags": "001111010100100111101010100001111000001110011111100001000101111000001001212112212111211222221112121212211222212222211212111111122121111222211212111111111111111111", "positions_angstrom": [[3.792, 8.636, 7.5], [7.759, 6.128, 5.767], [9.795, 1.19, 9.295], [8.26, 9.678, 14.742], [0.054, 8.71, 8.808], [3.476, 0.38, 11.884], [2.529, 9.743, 5.571], [3.993, 5.198, 9.668], [0.84, 8.974, 7.374], [9.593, 7.368, 8.84], [9.82, 1.981, 7.902], [0.315, 0.647, 5.882], [1.093, 8.486, 9.993], [5.934, 2.507, 5.476], [5.158, 8.145, 8.241], [0.586, 1.17, 11.85], [7.792, 3.94, 11.769], [3.166, 1.331, 8.896], [4.686, 0.988, 12.712], [5.305, 6.587, 7.859], [10.478, 2.417, 14.302], [7.894, 6.068, 7.378], [4.772, 4.483, 12.728], [7.062, 10.428, 5.431], [6.505, 3.111, 9.48], [6.581, 5.103, 5.319], [7.075, 1.338, 7.628], [5.059, 8.904, 5.193], [7.426, 7.683, 5.358], [5.205, 8.26, 9.846], [3.362, 9.231, 12.214], [6.344, 0.572, 10.083], [0.371, 6.681, 14.327], [0.003, 4.905, 5.906], [1.467, 10.311, 6.655], [2.9, 5.617, 5.7], [6.392, 8.9, 7.498], [5.436, 4.038, 5.784], [4.317, 3.54, 11.505], [4.361, 4.928, 16.506], [8.584, 1.912, 10.243], [0.161, 3.307, 5.752], [8.515, 2.015, 5.58], [5.613, 3.532, 13.772], [2.118, 1.115, 12.404], [0.576, 1.497, 10.247], [2.829, 2.857, 9.343], [7.891, 3.534, 10.222], [6.095, 1.594, 8.88], [7.073, 1.446, 6.01], [10.377, 5.223, 7.504], [4.625, 1.343, 8.208], [3.629, 8.592, 5.864], [8.712, 4.741, 9.481], [6.535, 8.962, 5.859], [9.963, 1.967, 6.282], [4.356, 5.309, 8.123], [1.924, 4.57, 11.192], [9.2, 5.596, 5.184], [3.185, 3.997, 10.412], [3.352, 0.45, 10.255], [7.002, 10.287, 13.839], [9.63, 10.087, 9.072], [1.372, 5.433, 5.232], [4.016, 4.548, 5.113], [2.956, 5.472, 7.325], [5.168, 4.098, 7.399], [2.117, 0.875, 7.729], [10.403, 2.396, 12.683], [3.246, 7.139, 5.292], [9.157, 5.873, 8.357], [10.425, 10.247, 12.117], [4.122, 7.453, 22.887], [2.493, 7.277, 17.979], [0.625, 10.267, 22.842], [5.924, 8.072, 18.755], [4.156, 8.95, 19.2], [0.624, 3.647, 21.352], [4.125, 8.899, 21.365], [1.329, 9.072, 16.657], [5.876, 5.062, 20.871], [3.266, 5.405, 18.346], [9.094, 0.379, 16.886], [6.795, 6.115, 15.425], [4.123, 3.646, 21.355], [6.03, 8.961, 16.928], [0.705, 3.694, 19.362], [5.876, 10.312, 20.881], [0.623, 5.013, 22.827], [7.622, 10.266, 22.842], [7.626, 5.014, 22.828], [2.374, 5.061, 20.872], [9.077, 8.164, 16.701], [7.435, 6.654, 18.139], [2.243, 9.576, 18.522], [7.621, 2.209, 22.883], [1.14, 6.375, 12.931], [7.621, 7.454, 22.886], [7.815, 8.99, 19.218], [5.873, 6.309, 22.458], [7.287, 8.074, 15.693], [4.122, 2.207, 22.886], [0.624, 8.901, 21.368], [10.204, 9.763, 15.573], [8.438, 2.407, 16.956], [2.374, 2.532, 21.07], [9.374, 7.786, 21.076], [7.624, 8.9, 21.366], [9.372, 10.313, 20.886], [6.402, 5.084, 17.126], [5.873, 7.786, 21.075], [2.373, 10.313, 20.883], [9.373, 6.308, 22.458], [9.372, 1.065, 22.466], [2.373, 6.308, 22.458], [0.273, 8.807, 19.177], [10.458, 4.713, 16.483], [0.624, 2.209, 22.882], [9.365, 0.213, 18.893], [5.873, 1.062, 22.464], [3.29, 4.839, 13.494], [9.308, 7.374, 18.614], [2.043, 4.198, 17.072], [6.379, 2.96, 17.004], [10.446, 2.784, 17.095], [8.434, 4.471, 16.927], [5.097, 6.226, 18.464], [9.373, 2.534, 21.072], [4.128, 10.265, 22.839], [6.239, 8.792, 13.832], [4.125, 5.012, 22.828], [3.636, 3.54, 19.056], [5.502, 5.896, 12.473], [3.947, 2.156, 15.238], [3.1, 3.905, 15.305], [9.374, 5.061, 20.87], [5.872, 2.533, 21.071], [7.622, 3.648, 21.353], [2.374, 7.787, 21.075], [0.085, 8.262, 14.165], [1.807, 2.516, 18.44], [2.374, 1.064, 22.465], [8.959, 2.859, 14.803], [0.624, 7.453, 22.886], [1.325, 6.406, 15.637], [5.098, 1.845, 13.948], [7.502, 0.327, 12.45], [5.092, 1.152, 16.79], [0.006, 6.046, 17.941], [5.221, 8.028, 11.893], [1.62, 7.502, 16.76], [3.198, 0.727, 17.803], [1.046, 3.606, 14.757], [1.994, 5.149, 12.543], [9.605, 5.698, 14.628], [0.809, 0.741, 18.791], [8.213, 1.788, 18.825], [1.202, 8.575, 12.036], [7.733, 4.472, 13.777], [6.207, 0.884, 14.791], [0.384, 0.955, 14.848], [7.434, 0.835, 11.051]]}, "structure_after_r2SCAN": {"cell_angstrom": [10.5, 10.5, 28.0], "elements": "O Si Si O Si Si O O O O O O O O Si Si O Si O O Si O Si O O O O O O O O O Si Si Si Si O Si O O O O O O O O O Si Si Si O O Si O Si Si Si O O Si O Si O O O O O O O O Si O O O O Hf O Hf Hf O O Hf O O Hf O O O O O O O O O Hf O O O O Hf Hf O Hf Hf Hf O O Hf O Hf O O Hf Hf Hf O Hf O Hf Hf O Hf O O O O O O O O O O O O Hf O O Hf O O Hf Hf O O O Be O Y O Y Be O O Be O O O Y Y O O Be", "tags": "001111010100100111101010100001111000001110011111100001000101111000001001212112212111211222221112121212211222212222211212111111122121111222211212111111111111111111", "positions_angstrom": [[3.792, 8.636, 7.5], [7.759, 6.128, 5.767], [9.748, 1.179, 9.28], [7.949, 9.551, 14.639], [0.025, 8.718, 8.785], [3.36, 0.331, 11.872], [2.529, 9.743, 5.571], [3.989, 5.182, 9.671], [0.84, 8.974, 7.374], [9.572, 7.373, 8.835], [9.82, 1.981, 7.902], [0.315, 0.647, 5.882], [1.055, 8.501, 9.979], [5.934, 2.507, 5.476], [5.158, 8.145, 8.241], [0.497, 1.112, 11.807], [7.686, 3.959, 11.738], [3.159, 1.339, 8.879], [4.567, 0.878, 12.753], [5.305, 6.587, 7.859], [10.152, 2.311, 14.202], [7.894, 6.068, 7.378], [4.522, 4.368, 12.733], [7.062, 10.428, 5.431], [6.478, 3.11, 9.464], [6.581, 5.103, 5.319], [7.075, 1.338, 7.628], [5.059, 8.904, 5.193], [7.426, 7.683, 5.358], [5.177, 8.265, 9.844], [3.189, 9.181, 12.156], [6.327, 0.57, 10.079], [0.068, 6.594, 14.242], [0.003, 4.905, 5.906], [1.467, 10.311, 6.655], [2.9, 5.617, 5.7], [6.392, 8.9, 7.498], [5.436, 4.038, 5.784], [4.126, 3.447, 11.477], [3.926, 4.836, 16.393], [8.555, 1.92, 10.234], [0.161, 3.307, 5.752], [8.515, 2.015, 5.58], [5.365, 3.424, 13.772], [2.014, 1.089, 12.397], [0.544, 1.449, 10.215], [2.767, 2.869, 9.256], [7.862, 3.541, 10.203], [6.09, 1.589, 8.876], [7.073, 1.446, 6.01], [10.377, 5.223, 7.504], [4.625, 1.343, 8.208], [3.629, 8.592, 5.864], [8.708, 4.738, 9.474], [6.535, 8.962, 5.859], [9.963, 1.967, 6.282], [4.356, 5.309, 8.123], [1.815, 4.626, 11.061], [9.2, 5.596, 5.184], [3.086, 4.0, 10.337], [3.307, 0.479, 10.253], [6.727, 10.294, 13.781], [9.581, 10.078, 9.04], [1.372, 5.433, 5.232], [4.016, 4.548, 5.113], [2.956, 5.472, 7.325], [5.168, 4.098, 7.399], [2.117, 0.875, 7.729], [10.246, 2.32, 12.591], [3.246, 7.139, 5.292], [9.157, 5.873, 8.357], [10.32, 10.194, 12.068], [3.62, 7.335, 22.784], [2.034, 7.138, 17.943], [0.123, 10.149, 22.739], [5.442, 7.96, 18.648], [3.682, 8.839, 19.107], [0.122, 3.529, 21.249], [3.623, 8.781, 21.262], [0.942, 8.957, 16.583], [5.374, 4.944, 20.768], [2.817, 5.281, 18.24], [8.696, 0.284, 16.764], [6.369, 6.111, 15.319], [3.621, 3.528, 21.251], [5.586, 8.893, 16.844], [0.214, 3.556, 19.265], [5.374, 10.194, 20.778], [0.121, 4.894, 22.724], [7.12, 10.148, 22.739], [7.124, 4.896, 22.724], [1.872, 4.943, 20.768], [8.658, 8.092, 16.634], [6.984, 6.537, 18.043], [1.775, 9.483, 18.454], [7.119, 2.091, 22.78], [0.913, 6.282, 12.894], [7.119, 7.335, 22.783], [7.33, 8.882, 19.117], [5.371, 6.191, 22.354], [6.878, 8.039, 15.609], [3.62, 2.089, 22.782], [0.122, 8.782, 21.264], [9.849, 9.669, 15.479], [7.977, 2.286, 16.769], [1.873, 2.414, 20.967], [8.872, 7.668, 20.973], [7.122, 8.782, 21.263], [8.871, 10.194, 20.783], [5.957, 5.009, 16.981], [5.371, 7.668, 20.971], [1.871, 10.195, 20.78], [8.871, 6.189, 22.354], [8.87, 0.947, 22.363], [1.871, 6.19, 22.354], [-0.197, 8.694, 19.084], [10.029, 4.618, 16.371], [0.122, 2.091, 22.779], [8.872, 0.105, 18.777], [5.371, 0.943, 22.361], [3.015, 4.696, 13.444], [8.848, 7.266, 18.522], [1.62, 4.059, 16.991], [5.928, 2.892, 16.963], [9.966, 2.703, 16.994], [7.964, 4.368, 16.627], [4.643, 6.122, 18.341], [8.871, 2.416, 20.969], [3.626, 10.147, 22.736], [5.918, 8.816, 13.717], [3.623, 4.894, 22.725], [3.176, 3.431, 18.992], [5.266, 5.776, 12.51], [3.632, 2.047, 15.181], [2.705, 3.756, 15.234], [8.872, 4.943, 20.767], [5.37, 2.415, 20.968], [7.12, 3.53, 21.25], [1.872, 7.669, 20.972], [-0.215, 8.174, 14.081], [1.329, 2.399, 18.346], [1.872, 0.945, 22.362], [8.625, 2.73, 14.641], [0.122, 7.335, 22.783], [0.955, 6.306, 15.589], [4.886, 1.79, 13.981], [7.379, 0.45, 12.506], [4.68, 1.041, 16.792], [-0.492, 5.909, 17.848], [4.986, 7.899, 11.849], [1.235, 7.402, 16.692], [2.741, 0.63, 17.733], [0.68, 3.514, 14.697], [1.775, 5.089, 12.457], [9.279, 5.634, 14.501], [0.322, 0.627, 18.691], [7.74, 1.685, 18.657], [1.044, 8.498, 12.017], [7.442, 4.448, 13.741], [6.006, 0.852, 14.853], [0.064, 0.863, 14.789], [7.379, 0.866, 11.071]]}, "run_times": ["melt and quench of 2 cells with the learned potential PET-MAD, 64 runs (162 atoms): 2,547 to 5,842 s each on 4 vCPUs (AMD EPYC, Intel Xeon).", "r²SCAN relaxation, 128 runs (162 atoms): 96 to 943 s each on 16 vCPUs (AMD EPYC, Intel Xeon).", "HSE06 single point, 4 runs (162 atoms): 410 to 901 s each on 16 vCPUs (AMD EPYC, Intel Xeon)."]}